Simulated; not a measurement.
{"formula": "C12H12Cu3N8", "space_group": "P-1", "property": "orbital make-up of the electronic states", "method": {"name": "r²SCAN+rVV10, with Löwdin's projections of the states", "program": "our DFT code", "known_error": "In our tests on 61 crystals, our DFT code and VASP agreed within 0.05 eV on a centre and 1 point on a share nine times in ten, but another choice of orbitals often changes a share by 10 to 60% of itself, and typically moves a centre by 0.1 eV, or by 0.3 for an early metal's d and 0.7 for a metal's p."}, "notes": ["Our DFT code projects the states on free atoms' orbitals, made orthogonal by Löwdin's method, and our own script averages over energy, so counts and shares are approximate.", "A shell's centre is the mean energy of the middle 80% of its filled states, over all its element's atoms, and its marks are the means around their 10% and 90% points. Its count includes its share of the bonds, so a formally empty shell has one too.", "Energies are from the valence-band top, and states are counted down to −12 eV. A shell may have gaps between its marks, so its centre is a mean and needn't be a level. Weight in a distant band can pull a mark far out, and the centre too.", "The shares of the highest filled and the lowest empty state are means over any states that are degenerate with them. Those within 0.3 eV can differ, since a flatter band nearby can outweigh that state.", "The rest of the states lies in shells that aren't named, such as most elements' outer s, or in no orbital, as between the atoms. Most metals' empty p shells aren't projected on, so their neighbours' counts and shares take in part of that weight.", "The remaining notes are on the crystal's structure and ground state.", "Without a U, the gap in r²SCAN+rVV10 of a compound with moments on an open d shell can be several times too narrow.", "r²SCAN+rVV10 can choose the wrong magnetic order, or give one to a crystal that really has none."], "caution": "Some of these results are doubtful; see the notes after them.", "values": {"filled_shells": {"Cu 3d": {"electrons_per_atom": 9.5, "centre_eV": -1.81, "lower_mark_eV": -4.3, "upper_mark_eV": -0.8}, "C 2p": {"electrons_per_atom": 2.7, "centre_eV": -5.75, "lower_mark_eV": -10.5, "upper_mark_eV": -1.2}, "N 2p": {"electrons_per_atom": 3.7, "centre_eV": -5.52, "lower_mark_eV": -10.2, "upper_mark_eV": -2.3}, "H 1s": {"electrons_per_atom": 0.7, "centre_eV": -7.52, "lower_mark_eV": -10.6, "upper_mark_eV": -5.3}}, "shares_within_0.3_eV_of_the_valence_band_top_percent": {"Cu 3d": 67, "N 2p": 10, "C 2p": 5, "the rest": 18}, "shares_within_0.3_eV_of_the_conduction_band_bottom_percent": {"Cu 3d": 55, "N 2p": 27, "C 2p": 3, "H 1s": 1, "the rest": 14}, "shares_of_the_highest_filled_state_percent": {"Cu 3d": 64, "N 2p": 15, "C 2p": 4, "the rest": 16}, "shares_of_the_lowest_empty_state_percent": {"Cu 3d": 55, "N 2p": 26, "C 2p": 4, "H 1s": 1, "the rest": 15}, "other_spins_edge_below_the_valence_band_top_eV": 0.07, "other_spins_edge_above_the_conduction_band_bottom_eV": 2.02, "top_and_bottom_have_opposite_spins": true}, "structure": {"cell": {"a": 5.426, "b": 6.462, "c": 10.017, "alpha": 105.51, "beta": 89.34, "gamma": 90.46}, "sites": [["Cu", "1a", 0, 0, 0], ["Cu", "1c", 0, 0.5, 0], ["Cu", "1f", 0.5, 0, 0.5], ["C", "2i", 0.0467, 0.4205, 0.7025], ["C", "2i", 0.0708, 0.6952, 0.4141], ["C", "2i", 0.2195, 0.9525, 0.7384], ["C", "2i", 0.2817, 0.7248, 0.236], ["C", "2i", 0.453, 0.8039, 0.8592], ["C", "2i", 0.435, 0.213, 0.2668], ["N", "2i", 0.0888, 0.5979, 0.1839], ["N", "2i", 0.2336, 0.9105, 0.8622], ["N", "2i", 0.2782, 0.7884, 0.3748], ["N", "2i", 0.4155, 0.8819, 0.6574], ["H", "2i", 0.0234, 0.7146, 0.5213], ["H", "2i", 0.0668, 0.0339, 0.7078], ["H", "2i", 0.217, 0.5101, 0.7127], ["H", "2i", 0.2623, 0.287, 0.3065], ["H", "2i", 0.4238, 0.7703, 0.173], ["H", "2i", 0.4856, 0.253, 0.0551]], "relaxed_in": "r²SCAN+rVV10", "starting_structure": "a measured one from the Crystallography Open Database"}, "ground_state": {"method": "r²SCAN+rVV10", "program": "our DFT code", "energy_above_hull_meV_per_atom": 207, "magnetic_order": "ferromagnetic", "kind_of_order_is_decided_in_this_method": false}, "notes_on_the_results": {"notes": ["What a shell has below the lowest energy that is counted, as in the 2s bands of N, O and F, is left out, so its count can be short. That limit may run through a band here, so the marks and centres of C 2p, N 2p and H 1s may depend on it.", "The remaining notes are on the crystal's structure and ground state.", "Its volume ends 6% smaller than in the measured structure from which it began. The calculation leaves out thermal and zero-point expansion.", "The magnetic order is undecided, since the lowest states are too close to rank with confidence."]}, "run_times": {"this_property": ["Our DFT code, r²SCAN+rVV10 single point with density of states (35 atoms, 60 k-points, 540-point k-mesh for the density of states, spin-polarised): 2.2 min on 16 vCPUs (AMD EPYC)."]}}